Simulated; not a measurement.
{"formula": "PrCr4Al8", "space_group": "I4/mmm", "property": "magnetic ground state among collinear orders", "method": {"name": "r²SCAN", "program": "our DFT code", "known_error": "On metals of V to Ni other than oxides and halides in our tests, it told rightly whether a magnet has a net moment or is an antiferromagnet in 82 of 96, made strong magnets' net moments 14% too large on average, and gave moments to 13 of 22 that have no magnetic order. Its competing phases and elements may have used one too. Put on one zero, their energies agreed within 0.13 meV per atom in nine of ten, but about one magnetic run in fifty ended in another state."}, "notes": ["The moments are spins alone, and a site's is that within a sphere whose radius is about 0.4 of its atom's shortest bond.", "Pr is calculated as trivalent, with its 4f electrons held in the core, so their moment and levels are left out. Its PAW file is pslibrary's, regenerated with an added f projector that was set by agreement with VASP.", "r²SCAN puts the magnetic metals Cr, Fe and Co too low in energy beside many of their compounds, so one that has been made can seem unstable, most of all where that element is among its competing phases.", "r²SCAN can give a metal moments that are too large, or that the real one lacks, and can choose the wrong order."], "caution": "Some of these results are doubtful; see the notes after them.", "values": {"magnetic_order_without_4f_moments": "antiferromagnetic", "kind_of_order_is_decided_in_this_method": true, "net_moment_without_4f_moments_μB_per_formula_unit": 0.0, "site_moments_without_4f_moments_μB": {"Cr": [2.99, -2.99]}, "list_of_orders": [{"order": "the ground state's order (spins opposed in all of the Cr–Cr pairs at 2.61 Å and none at 4.56 Å)", "energy_meV_per_magnetic_atom": -480}, {"order": "spins opposed in all of the Cr–Cr pairs at 2.61 Å and half at 4.56 Å", "energy_meV_per_magnetic_atom": -284}, {"order": "spins opposed in all of the Cr–Cr pairs at 2.61 Å and all at 4.56 Å", "energy_meV_per_magnetic_atom": -179}, {"order": "spins opposed in half of the Cr–Cr pairs at 2.61 Å and half at 4.56 Å", "energy_meV_per_magnetic_atom": -124}, {"order": "parallel spins", "energy_meV_per_magnetic_atom": 0}]}, "structure": {"cell": {"a": 9.113, "c": 5.219}, "sites": [["Pr", "2a", 0, 0, 0], ["Cr", "8f", 0.25, 0.25, 0.25], ["Al", "8i", 0.3509, 0, 0], ["Al", "8j", 0.2717, 0.5, 0]], "relaxed_in": "r²SCAN", "starting_structure": "a calculated one from the Materials Project"}, "ground_state": {"method": "r²SCAN", "program": "our DFT code", "energy_above_hull_meV_per_atom": 7}, "notes_on_the_results": {"notes": ["By their coarse meshes of k-points, the list's energies can be several meV off.", "Spins are opposed in all of the Cr–Cr pairs at 2.61 Å. The spins form alternating (001) layers, 2.6 Å apart.", "This is the lowest state found from 22 collinear starts. The list's distances and energies, per Cr, are from rougher runs with fewer k-points, on one structure close to the final one. With the two compared states relaxed and with the full k-points, this state lies 405 meV per Cr below parallel spins. The list leaves out further states, from +40 up."]}}